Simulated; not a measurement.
{"material": "amorphous Si₅₅Y₄₀B₅ oxide", "nominal_atomic_percent": {"B": 1.8, "O": 63.96, "Si": 19.82, "Y": 14.41}, "how_its_cells_were_made": "The learned potential PET-MAD-S 1.6 cooled 6 melts of about 98 atoms (starting temperature 3800 to 4500 K) at 110 to 120 K/ps, with its pressure corrected to DFT's, to 45% of their starting temperature, and then to 300 K in a few ps. VASP, in r²SCAN+rVV10 without spin, then relaxed each glass's atoms and volume at 0 K. Springs kept the hot anions from pairing. So fast a quench leaves more disorder than a real glass has, and the composition may really crystallise or unmix.", "cell": "Number 5 of 6. One cell's values scatter about the glass's.", "atoms_in_the_cell": {"B": 2, "O": 62, "Si": 19, "Y": 14}, "structure": {"method": "A learned potential's quench, last relaxed in r²SCAN+rVV10 by our DFT code.", "cubic_cell_side_angstrom": 10.961, "positions_angstrom": {"B": [[0.23, 0.63, 4.61], [0.6, 5.18, 5.83]], "O": [[6.54, 5.27, 1.3], [9.45, 9.74, 9.68], [2.89, 7.94, 8.62], [2.96, 8.47, 6.09], [0.69, 1.77, 7.85], [6.82, 7.93, 0.66], [0.83, 6.41, 3.21], [1.71, 8.72, 3.49], [1.39, 0.22, 5.14], [4.48, 8.46, 3.49], [1.0, 8.32, 0.21], [7.92, 5.46, 4.99], [4.85, 7.12, 7.08], [9.77, 8.32, 7.63], [9.46, 7.17, 0.21], [6.55, 3.33, 4.89], [5.83, 9.89, 5.13], [6.71, 9.47, 9.31], [8.34, 10.65, 0.91], [8.41, 9.62, 5.4], [8.41, 3.72, 0.44], [6.02, 6.41, 9.37], [5.16, 5.66, 4.71], [9.17, 2.68, 7.15], [3.84, 2.97, 2.36], [10.48, 1.61, 5.38], [1.58, 1.98, 10.4], [10.79, 5.62, 7.02], [7.61, 0.89, 4.67], [3.68, 4.41, 0.18], [9.9, 4.78, 2.34], [8.51, 2.63, 2.87], [4.02, 0.8, 0.71], [5.47, 0.71, 9.41], [1.79, 1.22, 1.95], [6.83, 0.16, 7.18], [10.9, 4.39, 5.01], [7.2, 8.04, 3.64], [9.02, 5.19, 8.98], [6.36, 10.3, 2.65], [3.7, 5.83, 2.27], [10.9, 7.83, 5.25], [6.19, 2.52, 1.31], [6.27, 4.89, 7.03], [9.78, 0.05, 7.38], [9.85, 8.2, 2.94], [4.21, 8.78, 0.11], [4.06, 0.72, 3.39], [0.64, 5.75, 0.65], [10.59, 0.23, 3.49], [0.46, 4.0, 9.09], [0.28, 6.64, 9.26], [6.28, 3.67, 10.0], [7.41, 7.22, 7.4], [1.81, 5.81, 5.8], [1.68, 4.14, 2.24], [2.98, 2.96, 8.54], [0.88, 9.65, 8.41], [4.58, 9.79, 7.76], [9.03, 1.4, 9.89], [10.63, 2.59, 1.17], [10.93, 0.14, 0.33]], "Si": [[6.11, 6.34, 7.76], [3.23, 4.38, 1.73], [10.32, 1.52, 7.01], [10.57, 5.28, 8.6], [1.47, 2.73, 8.91], [0.09, 7.07, 10.86], [6.39, 4.88, 5.34], [6.74, 3.84, 0.6], [0.53, 5.25, 2.16], [0.74, 1.49, 0.76], [3.9, 8.35, 7.43], [5.92, 10.52, 8.38], [5.94, 9.08, 3.68], [10.24, 9.74, 8.24], [0.33, 7.93, 3.68], [3.4, 1.4, 2.08], [9.37, 0.07, 10.7], [7.21, 10.65, 5.68], [9.34, 3.34, 1.72]], "Y": [[3.35, 6.66, 4.29], [8.01, 7.72, 9.52], [8.96, 3.34, 4.95], [3.02, 10.06, 4.51], [4.91, 6.7, 0.35], [1.05, 7.64, 7.19], [8.79, 10.24, 3.09], [8.09, 6.84, 1.98], [2.37, 9.48, 10.17], [8.72, 7.51, 5.69], [6.13, 1.85, 3.36], [8.19, 3.16, 9.05], [5.92, 10.11, 0.42], [4.36, 2.5, 10.12]]}}, "density": {"method": "The volume that VASP's r²SCAN+rVV10 gave after the learned potential's quench.", "known_error": "It was 4% from the measured density (root mean square) in 45 oxide glasses and dense films.", "g_per_cm3": 3.52}, "thermal_conductivity": {"method": "Calculated by the harmonic theory of Allen and Feldman, in r²SCAN+rVV10 without spin, by our plane-wave PAW DFT code. That relaxed the cell's atoms again at its volume, to 0.003 eV/Å, and found its force constants by perturbation theory, at 500 eV and Γ. They were interpolated to 4×4×4 wavevectors, with the long-ranged forces of the Born charges. A mode's diffusivity sums its couplings to the others by the heat flux, and we gave that sum's delta function a Gaussian's standard deviation of 1.3 meV, which is four spacings of the lower half of the modes. The modes have Bose–Einstein statistics, and the structure is frozen at every temperature. Anharmonicity, the long free paths of sound waves, any electrons' heat and a film's interfaces are left out.", "known_error": "It usually reads low, and it failed its check on films. For about 55 bulk oxide glasses at room temperature, it gave a median 0.8 of the measured value, and 0.65 to 1.1 for eight in ten. About a quarter of those were measured as diffusivities, which we multiplied by our own heat capacities. For 19 oxide and nitride films the median was 0.8 too, but that range was 0.5 to 1.6, and it predicted the changes between one laboratory's films no better than assuming none. In–Zn and In–Ga–Zn oxides read 0.45 to 0.75, and no oxide of Hf or Zr could be checked. Other temperatures are nearly unchecked, and the cold values can be much lower still, as Si₃N₄'s was at 100 K.", "at_300_k_w_per_m_k": 0.695, "along_x_y_and_z_at_300_k_w_per_m_k": [0.722, 0.669, 0.694], "by_temperature_w_per_m_k": {"100 K": 0.392, "150 K": 0.515, "200 K": 0.596, "250 K": 0.653, "300 K": 0.695, "400 K": 0.753, "500 K": 0.789, "600 K": 0.813}}, "dielectric_response": {"method": "Perturbation theory in r²SCAN+rVV10 by our DFT code, on a shifted 2×2×2 mesh, with the ions' part from the harmonic modes at Γ. One soft mode can dominate that part in a cell.", "known_error": "These weren't themselves checked against measurements. In 356 oxide cells both constants were a median 2% above those of a method in VASP, whose static constant erred by about 25% against measured oxides. That one was 1.6 to 1.8 times too high for five of nine films with much La or Zr, and only 0.4 to 0.6 of the four highest measured constants, those of Nb₂O₅, SrTa₂O₆, LaLuO₃ and a bismuth borate.", "electronic_dielectric_constant": 2.86, "static_dielectric_constant": 9.13, "mean_born_charges_e": {"B": 2.31, "O": -1.89, "Si": 3.22, "Y": 3.65}}, "run_times": ["r²SCAN+rVV10 relaxation, perturbation theory with a field and Allen–Feldman sums in our DFT code (97 atoms): 478 s on 16 vCPUs (AMD EPYC)."]}